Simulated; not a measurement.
{"formula": "Rb6H2I3Br", "space_group": "C2/m", "property": "electric field gradients and quadrupole couplings", "method": {"name": "r²SCAN+rVV10", "program": "dft", "known_error": "In our tests on 74 crystals, 83 quadrupole couplings of various elements lay typically 10% from the measured ones, and within 25% four times in five, though small ones can be far off."}, "notes": ["The gradients are for atoms at rest. Vzz is the tensor's principal value of largest size. A coupling is the size of eQVzz/h, for the isotope's tabulated quadrupole moment Q (Stone, IAEA, INDC(NDS)-0833, 2021). A site's number counts its element's sites in the structure's order.", "Spin–orbit coupling is left out, which can move the gradients at and beside I. In our tests it moved some heavy elements' by next to nothing, and Bi's in Bi₂Se₃ by over half.", "Our tests had no ²H.", "The remaining notes are on the crystal's structure and ground state.", "The gap in r²SCAN+rVV10 is typically 20 to 30% too narrow, by our tests."], "caution": "Some of these results are doubtful; see the notes after them.", "structure": {"cell": {"a": 8.349, "b": 14.417, "c": 8.442, "beta": 109.37}, "sites": [["Rb", "4i", 0.2163, 0, 0.2072], ["Rb", "8j", 0.2465, 0.3236, 0.2156], ["H", "4g", 0, 0.1675, 0], ["I", "2c", 0, 0, 0.5], ["I", "4h", 0, 0.3415, 0.5], ["Br", "2b", 0, 0.5, 0]], "relaxed_in": "r²SCAN+rVV10", "starting_structure": "a calculated one from the Alexandria database"}, "values": {"sites": {"Rb1": {"Vzz_1e21_V_per_m2": -1.02, "asymmetry": 0.6, "isotope": "87Rb", "quadrupole_coupling_size_MHz": 3.28, "highest_NQR_line_MHz": 1.73}, "Rb2": {"Vzz_1e21_V_per_m2": -1.08, "asymmetry": 0.49, "isotope": "87Rb", "quadrupole_coupling_size_MHz": 3.48, "highest_NQR_line_MHz": 1.81}, "H": {"Vzz_1e21_V_per_m2": -0.016, "asymmetry": 0.44, "isotope": "2H", "quadrupole_coupling_size_MHz": 0.0011, "highest_NQR_line_MHz": 0.0009}, "I1": {"Vzz_1e21_V_per_m2": 5.46, "asymmetry": 0.98, "isotope": "127I", "quadrupole_coupling_size_MHz": 90.9, "highest_NQR_line_MHz": 24.1}, "I2": {"Vzz_1e21_V_per_m2": 5.32, "asymmetry": 0.53, "isotope": "127I", "quadrupole_coupling_size_MHz": 88.5, "highest_NQR_line_MHz": 25.3}, "Br": {"Vzz_1e21_V_per_m2": -3.21, "asymmetry": 0.03, "Vzz_axis": "at 57° to its shortest bond (to Rb)", "isotope": "79Br", "quadrupole_coupling_size_MHz": 23.9, "highest_NQR_line_MHz": 12.0}}}, "ground_state": {"method": "r²SCAN+rVV10", "program": "dft", "energy_above_hull_meV_per_atom": 38, "magnetic_order": "none"}, "notes_on_the_results": {"notes": ["By Löwdin's projections, Br's p orbital along the axis of Vzz holds 1.94 electrons, and the two across it 1.93 each on average. These counts move charge from anions to cations, so they compare only between sites with like neighbours, and to about 0.03 electron. In our tests an imbalance of under 0.2 electron followed the gradient poorly.", "Where the asymmetry is near 1, Vzz's sign and axis say little."]}, "run_times": {"this_property": ["r²SCAN+rVV10 single point with electric field gradients (12 atoms, 84 k-points): 13 s on 16 vCPUs (Intel Xeon).", "r²SCAN+rVV10 single point (12 atoms, 84 k-points): 25 s on 16 vCPUs (Intel Xeon).", "Together these used 10 vCPU-minutes."]}}